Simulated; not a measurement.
{"formula": "NaCu4(AsO4)3", "space_group": "C2/c", "property": "Bader charges", "method": {"name": "r²SCAN+U (U = 3 eV on Cu), with Bader's analysis of the density", "program": "our DFT code", "known_error": "In our tests on over 100 crystals, our DFT code's and VASP's mean charges of an element differed by 0.01 e in the median, and by about 0.3 e at most, in perchlorates, where our DFT code's match a calculation with all the electrons."}, "notes": ["Sites are numbered by element in the order of the structure's list, and are given only where an element's atoms differ by 0.05 e or more.", "A Bader charge is not an oxidation state: in a salt it's usually smaller, and in an alloy it also counts how the atoms share the space.", "Our own script averages the atoms' charges, and gives any maximum of the density on a bond between two like atoms of a non-metal or metalloid to those atoms.", "The remaining notes are on the crystal's structure and ground state.", "In our tests on ten oxides and oxychlorides of divalent Cu, the gap in r²SCAN with a U missed measured ones by 0.4 eV on average, and was from 1.0 too narrow to 0.4 too wide.", "r²SCAN+U can choose the wrong magnetic order, or give one to a crystal that really has none."], "values": {"mean_charges_e": {"Na": 0.9, "Cu": 1.3, "As": 2.82, "O": -1.21}, "charges_of_unlike_sites_e": {"Cu1": 1.22, "Cu2": 1.32, "Cu3": 1.32, "O1": -1.2, "O2": -1.17, "O3": -1.21, "O4": -1.23, "O5": -1.25, "O6": -1.21}, "mean_basin_volumes_Å3": {"Na": 8.8, "Cu": 10.5, "As": 7.6, "O": 14.0}}, "structure": {"cell": {"a": 12.039, "b": 12.409, "c": 7.327, "beta": 118.19}, "sites": [["Na", "4e", 0, 0.0062, 0.25], ["Cu", "4e", 0, 0.495, 0.25], ["Cu", "4e", 0, 0.7341, 0.25], ["Cu", "8f", 0.2195, 0.1565, 0.6399], ["As", "4e", 0, 0.2757, 0.25], ["As", "8f", 0.2262, 0.1179, 0.1194], ["O", "8f", 0.0428, 0.2005, 0.4628], ["O", "8f", 0.1034, 0.3762, 0.2579], ["O", "8f", 0.1186, 0.3894, 0.8286], ["O", "8f", 0.143, 0.1666, 0.8759], ["O", "8f", 0.1653, 0.0044, 0.6165], ["O", "8f", 0.2227, 0.1931, 0.3075]], "relaxed_in": "r²SCAN+U (U = 3 eV on Cu)", "starting_structure": "a measured one from the Crystallography Open Database"}, "ground_state": {"method": "r²SCAN+U", "program": "our DFT code", "energy_above_hull_meV_per_atom": 0, "magnetic_order": "antiferromagnetic"}, "run_times": {"this_property": ["Our DFT code, r²SCAN+U single point with Bader charges (80 atoms, 45 k-points, spin-polarised): 6.2 min on 16 vCPUs (AMD EPYC)."]}}